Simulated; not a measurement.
{"formula": "Sc3Cu2Au", "space_group": "P4/mmm", "property": "relaxed structure and formation energy", "method": {"name": "r²SCAN", "program": "our DFT code", "known_error": "On alloys and other crystals with few anions or none in our tests, it missed measured formation enthalpies by 0.05 eV per atom and volumes by 1.5% on average. Its competing phases and elements may have used any of our builds. Put on one zero, their energies agreed within 0.13 meV per atom in nine of ten, but about one magnetic run in fifty ended in another state."}, "notes": ["A learned potential took the relaxation's first steps, and DFT finished it. No distortion of lower symmetry was looked for, except any that an order of spins or orbitals brings, so the crystal may be unstable against one.", "The values with spin–orbit coupling rest on a further run, with no atom moved. All the others leave it out. In our tests on six compounds, our DFT code and VASP differed by 0.01 eV per atom on average in the coupling's effect on the formation energy.", "The hull is built from a list of measured and predicted phases of these elements, in the same method. Most of those were relaxed by a learned potential and then loosely by DFT, which in a few left the potential's cell as it was.", "In our tests the cohesive energies of 22 transition metals missed by 0.4 eV per atom on average, and a compound carries its elements' errors in proportion.", "The states at the Fermi level are averaged over about 0.1 eV.", "A label such as Sc1 counts that element's sites, in the structure's order.", "The formation energy is relative to hcp Sc (ferromagnetic in r²SCAN, unlike the real metal; the moments lower that metal by about 40 meV per Sc atom), fcc Cu and fcc Au.", "Our list of phases has no other structure of this formula, so none was compared."], "values": {"formation_energy_eV_per_atom": -0.465, "energy_above_hull_meV_per_atom": 15, "cohesive_energy_eV_per_atom": 4.35, "band_gap_eV": 0.0, "states_at_fermi_level_per_eV_per_atom": 0.62, "unenhanced_sommerfeld_coefficient_mJ_per_K2_per_mol_of_atoms": 1.46, "density_g_per_cm3": 7.15, "volume_Å3_per_atom": 17.77, "magnetic_order": "none", "formation_energy_with_spin_orbit_eV_per_atom": -0.478, "band_gap_with_spin_orbit_eV": 0.0, "states_at_fermi_level_with_spin_orbit_per_eV_per_atom": 0.65, "dimensions_of_bonding": 3, "is_polar": false, "nearest_neighbours_Å": {"Sc–Cu": 2.82, "Sc–Au": 2.91}, "neighbours": {"Sc1": "8 Cu at 2.82 Å and 6 Sc (2 at 3.17 and 4 at 3.30 Å)", "Sc2": "4 Cu at 2.82 Å, 4 Au at 2.91 Å and 6 Sc (1 at 3.17, 4 at 3.30 and 1 at 3.48 Å)", "Cu": "8 Sc at 2.82 Å, 5 Cu (1 at 3.16 and 4 at 3.30 Å) and 1 Au at 3.33 Å", "Au": "8 Sc at 2.91 Å, 4 Au at 3.30 Å and 2 Cu at 3.33 Å"}, "lowest_mixture_of_other_formulas": [{"formula": "Sc2Au", "space_group": "Pnma", "share_of_atoms": 0.5, "formation_energy_eV_per_atom": -0.715, "structure_is_from": "the Materials Project"}, {"formula": "ScCu2", "space_group": "I4/mmm", "share_of_atoms": 0.5, "formation_energy_eV_per_atom": -0.245, "structure_is_from": "the Materials Project"}], "energy_above_that_mixture_meV_per_atom": 15}, "structure": {"cell": {"a": 3.295, "c": 9.822}, "sites": [["Sc", "1a", 0, 0, 0], ["Sc", "2g", 0, 0, 0.3229], ["Cu", "2h", 0.5, 0.5, 0.161], ["Au", "1d", 0.5, 0.5, 0.5]], "relaxed_in": "r²SCAN", "before_relaxation": {"source": "a calculated one from the Alexandria database", "space_group": "P4/mmm", "cell": {"a": 3.3, "c": 10.013}, "sites": [["Sc", "1a", 0, 0, 0], ["Sc", "2g", 0, 0, 0.3239], ["Cu", "2h", 0.5, 0.5, 0.1608], ["Au", "1d", 0.5, 0.5, 0.5]]}}, "notes_on_the_results": {"notes": ["The relaxed crystal is itself among the listed phases, one from Alexandria.", "No lower state came from starting with parallel spins."]}, "run_times": {"relaxation_and_ground_state": ["The learned potential PET-MAD, first guess at the structure, which DFT may not use (6 atoms): 12 s on 4 vCPUs (AMD EPYC).", "Our DFT code, r²SCAN single point, 5 runs (6 atoms): from 7 s (100 k-points, spin-polarised) to 12 s (864 k-points) on 4 vCPUs (AMD EPYC), summing to 44 s.", "Our DFT code, r²SCAN relaxation (6 atoms, 384 k-points, 5 steps): 12 s on 4 vCPUs (AMD EPYC).", "Our DFT code, r²SCAN single point with band energies (6 atoms, 392 k-points, bands at 205 k-points): 17 s on 4 vCPUs (AMD EPYC).", "Our DFT code, r²SCAN single point with density of states (6 atoms, 243 k-points, 1,944-point k-mesh for the density of states): 10 s on 4 vCPUs (AMD EPYC).", "Our DFT code, r²SCAN+SOC single point with density of states (6 atoms, 243 k-points, 1,944-point k-mesh for the density of states): 13 s on 16 vCPUs (AMD EPYC).", "Together these used 9.8 vCPU-minutes."]}}